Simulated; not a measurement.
{"formula": "Y2Rh3GaGe4", "space_group": "P-4m2", "property": "relaxed structure and formation energy", "method": {"name": "r²SCAN", "program": "dft", "known_error": "On alloys and other crystals with few anions or none in our tests, it missed measured formation enthalpies by 0.05 eV per atom and volumes by 1.5% on average. Its competing phases and elements may have used any of our builds. Put on one zero, their energies agreed within 0.13 meV per atom in nine of ten, but about one magnetic run in fifty ended in another state."}, "notes": ["A learned potential took the relaxation's first steps, and DFT finished it. No distortion of lower symmetry was looked for, except any that an order of spins or orbitals brings, so the crystal may be unstable against one.", "The hull is built from a list of measured and predicted phases of these elements, in the same method. Most of those were relaxed by a learned potential and then loosely by DFT, which in a few left the potential's cell as it was.", "In our tests the cohesive energies of 22 transition metals missed by 0.4 eV per atom on average, and a compound carries its elements' errors in proportion.", "The states at the Fermi level are averaged over about 0.1 eV.", "A label such as Rh1 counts that element's sites, in the structure's order.", "The formation energy is relative to hcp Y (ferromagnetic in r²SCAN, unlike the real metal; the moments lower that metal by about 40 meV per Y atom), fcc Rh, α-Ga and diamond Ge.", "Our list of phases has no other structure of this formula, so none was compared."], "values": {"formation_energy_eV_per_atom": -0.779, "energy_above_hull_meV_per_atom": 86, "cohesive_energy_eV_per_atom": 5.07, "band_gap_eV": 0.0, "states_at_fermi_level_per_eV_per_atom": 0.41, "unenhanced_sommerfeld_coefficient_mJ_per_K2_per_mol_of_atoms": 0.96, "density_g_per_cm3": 7.88, "volume_Å3_per_atom": 17.83, "magnetic_order": "none", "dimensions_of_bonding": 3, "is_polar": false, "nearest_neighbours_Å": {"Rh–Ge": 2.39, "Ga–Ge": 2.56, "Y–Ge": 3.16}, "neighbours": {"Y": "8 Ge (4 at 3.16 and 4 at 3.26 Å), 6 Rh (4 at 3.18 and 2 at 3.37 Å) and 2 Ga at 3.37 Å", "Rh1": "4 Ge at 2.56 Å, 4 Ga at 2.94 Å and 4 Y at 3.37 Å", "Rh2": "5 Ge (1 at 2.39 and 4 at 2.44 Å) and 4 Y at 3.18 Å", "Ga": "4 Ge at 2.56 Å, 4 Rh at 2.94 Å and 4 Y at 3.37 Å", "Ge1 and Ge2": "4 Rh at 2.44 Å, 4 Ge at 2.94 Å and 4 Y at 3.26 Å", "Ge3": "3 Rh (1 at 2.39 and 2 at 2.56 Å), 2 Ga at 2.56 Å and 4 Y at 3.16 Å"}, "shortest_distances_of_other_pairs_Å": {"Rh–Rh": 3.9}, "lowest_mixture_of_other_formulas": [{"formula": "YRhGe2", "space_group": "Immm", "share_of_atoms": 0.64, "formation_energy_eV_per_atom": -0.895, "structure_is_by_analogy": true}, {"formula": "YRh2Ge2", "space_group": "I4/mmm", "share_of_atoms": 0.2, "formation_energy_eV_per_atom": -0.955, "structure_is_from": "the Materials Project"}, {"formula": "Rh3Ga5", "space_group": "P-1", "share_of_atoms": 0.16, "formation_energy_eV_per_atom": -0.633, "structure_is_from": "the Materials Project"}], "energy_above_that_mixture_meV_per_atom": 86}, "structure": {"cell": {"a": 4.154, "c": 10.337}, "sites": [["Y", "2g", 0, 0.5, 0.2572], ["Rh", "1a", 0, 0, 0], ["Rh", "2g", 0, 0.5, 0.6244], ["Ga", "1b", 0.5, 0.5, 0], ["Ge", "1c", 0.5, 0.5, 0.5], ["Ge", "1d", 0, 0, 0.5], ["Ge", "2g", 0, 0.5, 0.8555]], "relaxed_in": "r²SCAN", "before_relaxation": {"source": "a calculated one from the Alexandria database", "space_group": "P-4m2", "cell": {"a": 4.186, "c": 10.42}, "sites": [["Y", "2g", 0, 0.5, 0.2581], ["Rh", "1a", 0, 0, 0], ["Rh", "2g", 0, 0.5, 0.6246], ["Ga", "1b", 0.5, 0.5, 0], ["Ge", "1c", 0.5, 0.5, 0.5], ["Ge", "1d", 0, 0, 0.5], ["Ge", "2g", 0, 0.5, 0.8548]]}}, "notes_on_the_results": {"notes": ["No lower state came from starting with parallel or opposed spins."]}, "run_times": {"relaxation_and_ground_state": ["The learned potential PET-MAD, first guess at the structure, which DFT may not use (10 atoms): 12 s on 4 vCPUs (Intel Xeon).", "r²SCAN single point, 8 runs (10 atoms): from 10 s (196 k-points, light settings) to 34 s (196 k-points, spin-polarised, light settings) on 4 vCPUs (Intel Xeon), summing to 2.8 min.", "r²SCAN single point, 3 runs (20 atoms, spin-polarised, light settings): from 17 s (98 k-points) to 27 s (128 k-points) on 16 vCPUs (Intel Xeon), summing to 65 s.", "r²SCAN relaxation (10 atoms, 256 k-points, 7 steps): 16 s on 16 vCPUs (Intel Xeon).", "r²SCAN single point with band energies (10 atoms, 256 k-points, bands at 126 k-points): 18 s on 16 vCPUs (Intel Xeon).", "Together these used 38 vCPU-minutes."]}}